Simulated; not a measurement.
{"formula": "Mn4Co5Zn", "space_group": "P4/mmm", "property": "magnetic ground state among collinear orders", "method": {"name": "r²SCAN", "program": "dft", "known_error": "On metals of V to Ni other than oxides and halides in our tests, it told rightly whether a magnet has a net moment or is an antiferromagnet in 82 of 96, made strong magnets' net moments 14% too large on average, and gave moments to 13 of 22 that have no magnetic order. Its competing phases and elements may have used any of our builds. Put on one zero, their energies agreed within 0.13 meV per atom in nine of ten, but about one magnetic run in fifty ended in another state."}, "notes": ["The moments are spins alone, and a site's is that within a sphere whose radius is about 0.4 of its atom's shortest bond.", "A label such as Mn1 counts that element's sites, in the structure's order.", "r²SCAN puts the magnetic metals Cr, Fe and Co too low in energy beside many of their compounds, so one that has been made can seem unstable, most of all where that element is among its competing phases.", "Plain r²SCAN's moments in the antiferromagnetic metals that we tested were about right where the measured ones are large, but 1 to 2 μB too high where those are about 2 μB or less. Plain r²SCAN also gives moments, small or large, to many metals that have no magnetic order.", "r²SCAN's large moments on Mn made several metals' volumes over 5% too large in our tests."], "caution": "Some of these results are doubtful; see the notes after them.", "values": {"magnetic_order": "antiferromagnetic", "kind_of_order_is_decided_in_this_method": false, "net_moment_μB_per_formula_unit": 0.0, "site_moments_μB": {"Mn1": [3.02, -3.02], "Mn2": [2.99, -2.99], "Co1": [1.16, -1.16], "Co2": [1.13, -1.13], "Co3": [1.18, -1.18]}, "list_of_orders": [{"order": "the ground state's order (spins opposed in none of the Co3–Mn2 pairs at 2.45 Å, none of the Co2–Mn1 pairs at 2.46 Å, none of the Co1–Mn1 pairs at 2.46 Å, none of the Co2–Mn2 pairs at 2.47 Å and all of the Co3–Co3 pairs at 2.95 Å)", "energy_meV_per_magnetic_atom": -2.0}, {"order": "parallel spins", "energy_meV_per_magnetic_atom": 0}, {"order": "spins opposed in none of the Co3–Mn2 pairs at 2.45 Å, none of the Co2–Mn1 pairs at 2.46 Å, half of the Co1–Mn1 pairs at 2.46 Å, none of the Co2–Mn2 pairs at 2.47 Å and all of the Co3–Co3 pairs at 2.95 Å", "energy_meV_per_magnetic_atom": 32}, {"order": "spins opposed in all of the Co3–Mn2 pairs at 2.45 Å, none of the Co2–Mn1 pairs at 2.46 Å, none of the Co1–Mn1 pairs at 2.46 Å, none of the Co2–Mn2 pairs at 2.47 Å and all of the Co3–Co3 pairs at 2.95 Å", "energy_meV_per_magnetic_atom": 34}]}, "structure": {"cell": {"a": 2.859, "c": 14.074}, "sites": [["Mn", "2g", 0, 0, 0.1002], ["Mn", "2g", 0, 0, 0.3006], ["Co", "1c", 0.5, 0.5, 0], ["Co", "2h", 0.5, 0.5, 0.1999], ["Co", "2h", 0.5, 0.5, 0.3978], ["Zn", "1b", 0, 0, 0.5]], "relaxed_in": "r²SCAN", "starting_structure": "a calculated one from the Alexandria database"}, "ground_state": {"method": "r²SCAN", "program": "dft", "energy_above_hull_meV_per_atom": 97}, "notes_on_the_results": {"notes": ["By their coarse meshes of k-points, the list's energies can be several meV off.", "The magnetic order is undecided, since the lowest states are too close to rank with confidence. One of them has a net moment of 17.4 μB per formula unit, and the values are for another. Spins are parallel out to 2.86 Å, and opposed in all of the Co3–Co3 pairs at 2.88 Å and in none of the Co2–Co3 pairs at 3.99 Å.", "This is the lowest state found from 42 collinear starts. The list's distances and energies, per Mn or Co atom, are from rougher runs with fewer k-points, on the structure relaxed from parallel spins. With the two compared states relaxed and with the full k-points, this state lies 3.1 meV per Mn or Co atom below parallel spins. The list leaves out further states, from +35 up."]}}